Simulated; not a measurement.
{"formula": "CaPd2Au10", "space_group": "Fmmm", "property": "electric field gradients and quadrupole couplings", "method": {"name": "r²SCAN", "program": "our DFT code", "known_error": "These runs use's own PAW data, which differ from the ground state's."}, "notes": ["The gradients are for atoms at rest. Vzz is the tensor's principal value of largest size. A coupling is the size of eQVzz/h, for the isotope's tabulated quadrupole moment Q (Stone, IAEA, INDC(NDS)-0833, 2021). A site's number counts its element's sites in the structure's order.", "Spin–orbit coupling is left out, which can move the gradients at and beside Au. In our tests it moved some heavy elements' by next to nothing, and Bi's in Bi₂Se₃ by over half."], "caution": "Some of these results are doubtful; see the notes after them.", "values": {"sites": {"Ca": {"Vzz_1e21_V_per_m2": 1.11, "asymmetry": 0.91, "isotope": "43Ca", "quadrupole_coupling_size_MHz": 1.09, "highest_NQR_line_MHz": 0.213}, "Pd": {"Vzz_1e21_V_per_m2": -5.29, "asymmetry": 0.47, "isotope": "105Pd", "quadrupole_coupling_size_MHz": 84.4, "highest_NQR_line_MHz": 24.3}, "Au1": {"Vzz_1e21_V_per_m2": -15.6, "asymmetry": 0.81, "Vzz_axis": "at 40° to its shortest bond (to Au)", "isotope": "197Au", "quadrupole_coupling_size_MHz": 206, "highest_NQR_line_MHz": 114}, "Au2": {"Vzz_1e21_V_per_m2": -21.4, "asymmetry": 0.06, "Vzz_axis": "at 32° to its shortest bond (to Pd)", "isotope": "197Au", "quadrupole_coupling_size_MHz": 284, "highest_NQR_line_MHz": 142}, "Au3": {"Vzz_1e21_V_per_m2": -13.8, "asymmetry": 0.9, "Vzz_axis": "at 36° to its shortest bond (to Pd)", "isotope": "197Au", "quadrupole_coupling_size_MHz": 182, "highest_NQR_line_MHz": 102}}}, "structure": {"cell": {"a": 5.685, "b": 12.989, "c": 13.167}, "sites": [["Ca", "4a", 0, 0, 0], ["Pd", "8e", 0.25, 0.25, 0], ["Au", "8d", 0.25, 0, 0.25], ["Au", "16m", 0, 0.1097, 0.3928], ["Au", "16m", 0, 0.1736, 0.1671]], "relaxed_in": "r²SCAN", "starting_structure": "a calculated one from the Alexandria database"}, "ground_state": {"method": "r²SCAN", "program": "our DFT code", "energy_above_hull_meV_per_atom": 35, "magnetic_order": "none"}, "notes_on_the_results": {"notes": ["By Löwdin's projections in our DFT code, Au1's d orbitals hold 9.73 electrons, and dxy + dx²−y² − (dxz + dyz)/2 − dz² is +0.03, with z along the axis of Vzz; Au2's d orbitals hold 9.75 electrons, and dxy + dx²−y² − (dxz + dyz)/2 − dz² is +0.04, with z along the axis of Vzz; Au3's d orbitals hold 9.79 electrons, and dxy + dx²−y² − (dxz + dyz)/2 − dz² is +0.03, with z along the axis of Vzz. These counts move charge from anions to cations, so they compare only between sites with like neighbours, and to about 0.03 electron. A positive imbalance makes Vzz more positive, but uneven p orbitals, which aren't counted, often outweigh it.", "The gradient at Pd is what is left of large parts that cancel. In our repeats of gradients over 0.3 × 10²¹ V/m² that passed our other checks, our DFT code's and VASP's sizes differed by over a quarter at 3 of 36 sites of Pd.", "The gradient at Au1, Au2 and Au3 is less sure than the known error says. Those of linear gold(I) were 11 to 38% too small, and those of square-planar gold(III) up to 1.9 mm/s off, most of all where the measured one is near zero.", "At Ca and Pd, a coarser mesh of k-points may change the gradient by up to a quarter, or by 0.04 × 10²¹ V/m² where it is small.", "Where the asymmetry is near 1, Vzz's sign and axis say little."]}, "run_times": {"this_property": ["Our DFT code, r²SCAN single point with electric field gradients (13 atoms, 768 k-points): 4.6 min on 4 vCPUs (Intel Xeon).", "Our DFT code, r²SCAN single point with electric field gradients on a coarser k-mesh as a check (13 atoms, 360 k-points): 1.8 min on 4 vCPUs (Intel Xeon).", "Our DFT code, r²SCAN single point (13 atoms, 360 k-points): 20 s on 16 vCPUs (AMD EPYC).", "Together these used 31 vCPU-minutes."]}}